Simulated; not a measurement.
{"formula": "RbSbO2", "space_group": "C2/c", "property": "surface energy and band edges", "of": {"face": "(0 1 0)", "termination": "Rb, with Sb at 0.47 Å beneath it as cut"}, "method": {"name": "r²SCAN on a slab, with HSE06 for the band edges that are marked so", "program": "dft", "known_error": "In our tests on ten faces, ionisation energies were on average 0.4 eV off in HSE06 and 0.8 in r²SCAN, and up to 1.1 and 1.7 too low (MgO), and seven faces' affinities 0.3 and 0.4 eV off on average, and up to 0.9 and 1.2; the surface energy is untested."}, "notes": ["The band edges are the crystal's own, and leave out the face's states in the gap.", "The cut breaks 10.7 Rb–O (3.20 Å) bonds per nm², for the two new faces together.", "The slab is bare and stoichiometric. A learned potential (PET-OMat) chose its cut and starting positions, from which r²SCAN relaxed it, with its middle held. A reconstruction may have been missed.", "The values leave out spin–orbit coupling.", "The remaining notes are on the crystal's structure and ground state.", "The gap in r²SCAN is typically 20 to 30% too narrow, by our tests."], "caution": "The crystal's structure or ground state is in some doubt; see the notes after the results.", "structure": {"cell": {"a": 8, "b": 9.021, "c": 5.596, "beta": 123.32}, "sites": [["Rb", "4e", 0, 0.1415, 0.25], ["Sb", "4e", 0, 0.5892, 0.25], ["O", "8f", 0.1756, 0.4528, 0.21]], "relaxed_in": "r²SCAN", "starting_structure": "a calculated one from the Materials Project", "slab": {"atoms": 40, "thickness_A": 22.6, "surface_cell": {"a": 5.6, "b": 6.79, "gamma": 100.2}}}, "values": {"surface_energy_J_per_m2": 0.16, "ionisation_energy_eV": 3.86, "electron_affinity_eV": 1.3, "ionisation_energy_hse06_eV": 4.27, "electron_affinity_hse06_eV": 1.05, "gap_at_face_eV": 2.44, "filled_surface_states_above_valence_top_eV": 0.12, "tensile_surface_stress_averaged_over_directions_N_per_m": 0.6, "outer_atoms_move_out_from_slab_middle_A": {"Rb": -0.07}}, "ground_state": {"method": "r²SCAN", "program": "dft", "energy_above_hull_meV_per_atom": 0, "magnetic_order": "none"}, "notes_on_the_results": {"notes": ["The remaining notes are on the crystal's structure and ground state.", "Learned potentials relaxed some other structures of this formula and put them higher, and DFT didn't calculate them, so one may still be lower."]}, "run_times": {"this_property": ["The learned potential PET-OMat, first guess at the structure, which DFT may not use (8 atoms): 11 s on 4 vCPUs (Intel Xeon).", "The learned potential PET-OMat, screening and relaxations of candidate slabs, 3 runs (at most 128 atoms): from 60 s (1 face) to 3.5 min (12 faces) on 16 vCPUs (AMD EPYC), summing to 5.7 min.", "r²SCAN relaxation in a fixed cell, 6 runs (9 k-points, cell with vacuum): from 10 s (24 atoms, 5 steps) to 22 s (40 atoms, 6 steps) on 16 vCPUs (AMD EPYC), summing to 86 s.", "r²SCAN single point, 7 runs: from 8 s (8 atoms, 72 k-points) to 23 s (24 atoms, 12 k-points, cell with vacuum) on 4 vCPUs (AMD EPYC), summing to 79 s.", "r²SCAN single point, 5 runs (cell with vacuum): from 11 s (24 atoms, 16 k-points) to 42 s (32 atoms, 16 k-points) on 16 vCPUs, summing to 99 s.", "r²SCAN single point with band energies, 3 runs (cell with vacuum): from 29 s (32 atoms, 16 k-points, bands at 29 k-points) to 35 s (40 atoms, 16 k-points, bands at 20 k-points) on 16 vCPUs (AMD EPYC), summing to 96 s.", "r²SCAN single point with band energies, 2 runs (8 atoms, bands at 1 k-point): 5 s (45 k-points) and 6 s (60 k-points) on 4 vCPUs (AMD EPYC).", "HSE06 single point with band energies (8 atoms, 60 k-points, bands at 2 k-points): 11 s on 16 vCPUs (AMD EPYC).", "HSE06 single point, 3 runs (24 atoms, cell with vacuum): from 18 s to 33 s (both of those: 6 k-points) on 16 vCPUs (AMD EPYC), summing to 73 s.", "Together these used 3.2 vCPU-hours.", "These runs were for 3 cuts of its faces together."]}}